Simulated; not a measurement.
{"kind": "the pinning of a ferroelectric domain wall by a point defect", "material": "BaTiO₃", "phase": "the tetragonal perovskite (P4mm), whose non-polar parent is cubic", "condition": "a bulk crystal with a and b held at SrTiO₃'s measured lattice constant (doi:10.1007/s002690000103) and c relaxed, as in an epitaxial film", "wall": "180° wall on (100)", "defect": "F in place of O, with a charge of +1", "site": "at (0.5, 0.5, 0) of the non-polar parent's cell", "method": "Plane-wave PAW DFT at 0 K, with no applied field and no zero-point energy, in our DFT code, whose builds are named with the runs below. The main method is r²SCAN+rVV10, on whose forces the structures were relaxed. The periodic cell has 180 sites and two walls, and is 35 Å long. Its vectors are held at the clean cell's, midway through a step. The defect repeats every 7.8 Å along the wall, one to 65 Å², and every energy is for that area. A uniform background balances its charge, with no correction. Its images make a charged sheet, whose field can attract a wall that is more polarisable than a domain. One wall was put at 4 places, 3.9 Å apart. At each, the defect began on its own site, wherever the switching had carried that, and its diffusion wasn't searched. Deep in a domain the defect lies 9.7 Å or more from either wall. Each time DFT relaxed it, the learned potential PET-MAD then relaxed 11 shaken copies, and DFT tried the lowest other forms that it found, and those from the wall's other places, if any. A wall's stated distance leaves out any slide or lean of under a fifth of a step. At its lowest place, the host's moves and any empty site count from a clean cell whose wall lies only about there, which can shift them by 0.1 Å or more. A climbing elastic band joins each place to the next. It began on the clean wall's path, and on another too where PET-MAD found a lower one from other orders of the moving rows. The wall was held flat, so that all the rows of atoms in one plane reverse together, and PET-MAD proposed the band's steps. A wall that moves row by row meets lower barriers. The values in r²SCAN, PBEsol, LDA and HSE06 are single points on the main method's structures, which tend to agree better than separate relaxations would. In one test such points' barriers in the LDA and HSE06 changed by 15 mJ/m² with the cell's length, or about a fifth of a typical 180° wall's. Our DFT code's energies are on a shifted 3×3×1 k-mesh, where the relaxations and the images of the bands had 2×2×1, at a cutoff of 540 eV (510 in HSE06). Its search for lower electronic states was on for each of those points, which were closed shells, without spin.", "numerical_checks": "For 55 cases in AlN, GaN and ZnO, a cell of 1.5 or 2 times the area, with longer columns, changed 54 bindings by 0.012 eV on average (7% of their mean size, and 0.15 eV at most, though some under 0.04 eV rose by half or more), and one by 0.22 eV, or 46% (GaN's N vacancy with a charge of +3, which took another form in the wider cell). But the barrier through the defect, less the clean wall's, fell in 46 of the 47 that have one, on average by about 100% of its mean size, and in nine enough to change its sign. For three defects in PbTiO₃, at 2.25 times the area, those two changes were 27% and 87%. For six at HfO₂'s Pbca wall, at twice the area, they were 7% and 104%, and for a charged vacancy the second changed sign. At another of HfO₂'s (010) walls three bindings fell by 8 to 38%, most for a charged vacancy that had held the wall partway through a step. So barriers, and such bindings, hold only for the cell that is named. Other walls of fluorites, and the niobates, hadn't been compared so. In 16 cases VASP's bindings on the same structures differed by 4% on average. Three times as many shaken copies changed none of 15 defects in AlN, HfO₂ and PbTiO₃ by over 1 meV, but shakes can miss a lower form altogether. Only fluorites can have had such starts, and the method says if they did. ", "series": ["The 180° wall on (100), in BaTiO₃, a bulk crystal with a and b held at SrTiO₃'s measured lattice constant (doi:10.1007/s002690000103) and c relaxed, as in an epitaxial film, with a defect at (0.5, 0.5, 0) of the non-polar parent's cell, in a supercell of 180 sites, changing the defect"], "lab_check": "No measured barrier or binding energy was found, nor any directly measured wall energy, so those are unchecked. The check on walls' widths was missed. In the main method PbTiO₃'s 90° wall has a width 2ξ of 3.5 Å, against 10 to 15 Å imaged at room temperature (65 to 77% less), and its energy of 70 mJ/m² is 40% above an estimate from those images (both as quoted in arXiv:cond-mat/0109257). Its 180° wall on SrTiO₃'s lattice goes from −90% to +90% in 1.4 cells, against 2 to 3 (arXiv:2209.01912). BaTiO₃'s 90° wall couldn't be compared, since its unstrained tetragonal phase is unstable at 0 K. PbTiO₃'s c/a is 1.086 in the main method and 1.167 in plain r²SCAN, against 1.064 at room temperature (2 and 10% more; doi:10.1107/S2052520616005114). Fe paired with an oxygen vacancy pins walls more than Nb does, as the hardening of PZT suggests (PMC5458888).", "frame": "The wall lies in the xy plane, with the domain A above it and B below, and a step moves it upwards, so that B grows. From the non-polar parent, A's cations are shifted against its anions towards +x, and B's towards −x, and at a 90° wall both towards +z as well. A row is a line of atoms along x.", "meanings": "The binding energy is how far the lowest of the wall's places lies below the defect deep in the domain that it prefers. It's about zero or negative for a defect that repels the wall. The highest climb is the largest rise from any place to a later one as the wall passes, where steps beyond those calculated are taken to have the clean barrier.", "binding_energy_eV": {"r²SCAN+rVV10": 0.031, "r²SCAN": 0.031, "PBEsol": 0.032, "LDA": 0.034, "HSE06": 0.033}, "energy_deep_in_B_less_that_deep_in_A_eV": {"r²SCAN+rVV10": 0.0, "r²SCAN": 0.0, "PBEsol": 0.0, "LDA": 0.0, "HSE06": 0.0}, "clean_wall's_barrier_eV": {"r²SCAN+rVV10": 0.321, "r²SCAN": 0.337, "PBEsol": 0.335, "LDA": 0.378, "HSE06": 0.435}, "barrier_of_the_step_through_the_defect_upwards_and_downwards_eV": {"r²SCAN+rVV10": [0.157, 0.157], "r²SCAN": [0.165, 0.165], "PBEsol": [0.165, 0.165], "LDA": [0.187, 0.186], "HSE06": [0.212, 0.212]}, "highest_climb_to_pass_the_defect_upwards_and_downwards_eV": {"r²SCAN+rVV10": [0.352, 0.352], "r²SCAN": [0.368, 0.368], "PBEsol": [0.367, 0.368], "LDA": [0.412, 0.412], "HSE06": [0.468, 0.468]}, "agreement": "The methods agree on the sign of the defect's binding energy to the wall, and span 9% of the largest value. The methods agree on the sign of the barrier of the step through the defect, as the mean of its two directions, less the clean wall's, and span 26% of the largest value. The methods agree on the sign of the highest climb to pass the defect, in the harder direction, less the clean wall's barrier, and span 9% of the largest value.", "as_the_wall_passes": {"states": ["defect deep in A", "wall 5.8 Å below the defect", "top of band 1", "wall 1.9 Å below the defect", "top of band 2", "wall 1.9 Å above the defect", "top of band 3", "wall 5.8 Å above the defect", "defect deep in B"], "energies_eV": {"r²SCAN+rVV10": [0.0, -0.001, 0.288, -0.031, 0.126, -0.031, 0.288, -0.001, 0.0], "r²SCAN": [0.0, -0.001, 0.304, -0.031, 0.134, -0.031, 0.304, -0.002, 0.0], "PBEsol": [0.0, -0.002, 0.302, -0.033, 0.132, -0.033, 0.302, -0.002, 0.0], "LDA": [0.0, -0.001, 0.344, -0.034, 0.152, -0.034, 0.344, -0.002, 0.0], "HSE06": [0.0, -0.001, 0.397, -0.033, 0.179, -0.033, 0.397, -0.001, 0.0]}}, "in_r²SCAN+rVV10": {"clean_wall_energy_mJ_per_m2": 18, "single_domain": {"lattice_Å": {"a": 3.905, "c": 4.159}, "tensile_stress_GPa": {"a": -4.9, "c": 0.0}, "change_of_polarisation_as_the_wall_passes_by_Berry_phases_µC_per_cm2": 86.8}, "deep_in_A": {"F in place of O": {"distances_to_the_nearest_counter_ions_Å": [2.2, 2.29, 2.77, 2.77, 2.77, 2.77], "Bader_charge": -0.84}, "furthest_move_of_a_host_atom": "Ti, by 0.30 Å"}, "deep_in_B": {"F in place of O": {"distances_to_the_nearest_counter_ions_Å": [2.2, 2.29, 2.77, 2.77, 2.77, 2.77], "Bader_charge": -0.84}, "furthest_move_of_a_host_atom": "Ti, by 0.30 Å"}, "at_the_lowest_of_the_wall's_places": {"F in place of O": {"distances_to_the_nearest_counter_ions_Å": [2.23, 2.26, 2.77, 2.77, 2.77, 2.77], "Bader_charge": -0.84}, "furthest_move_of_a_host_atom": "Ti, by 0.30 Å"}}, "from_the_last_filled_level_to_the_first_empty_one_on_the_k-mesh_deep_in_A_deep_in_B_and_at_the_lowest_place_eV": {"r²SCAN+rVV10": [2.45, 2.45, 2.43], "HSE06": [3.55, 3.54, 3.52], "with_the_walls_and_no_defect": {"r²SCAN+rVV10": 2.52, "HSE06": 3.63}}, "structure_in_r²SCAN+rVV10": {"about": "The atoms within 3.9 Å of the defect at the lowest of the wall's places, in Å from it.", "atoms": ["F 0.000 0.000 0.000", "Ti -2.230 0.001 -0.005", "Ti 2.261 -0.002 0.000", "Ba 0.058 -1.955 1.961", "Ba 0.058 1.955 1.961", "Ba 0.004 1.957 -1.962", "Ba 0.004 -1.957 -1.963", "O -2.027 -0.001 -1.911", "O 2.060 0.001 1.913", "O 2.065 -1.928 -0.003", "O 2.065 1.931 -0.003", "O -2.078 -0.001 1.917", "O -2.084 1.931 0.002", "O -2.085 -1.934 0.002", "O 2.109 0.001 -1.918", "O -0.098 0.000 3.896", "O 0.134 0.000 -3.896"]}, "notes_on_the_results": {"doubts": ["Deep in A the defect shifted 1 of the rows beside it by over a third of a reversal.", "Deep in B the defect shifted 1 of the rows beside it by over a third of a reversal."]}, "run_times": ["r²SCAN+rVV10 relaxation of the unit cell in our DFT code, with starts or steps proposed by the learned potential PET-MAD, and its Berry phases, 2 runs (5 atoms): 30 to 33 s each on 8 vCPUs (AMD EPYC).", "r²SCAN+rVV10 relaxations and elastic bands of a clean wall in our DFT code, with starts or steps proposed by the learned potential PET-MAD (45 atoms): 736 s on 8 vCPUs (AMD EPYC).", "r²SCAN+rVV10 single points in our DFT code, with a search for lower electronic states (45 atoms): 212 s on 8 vCPUs (AMD EPYC).", "r²SCAN+rVV10 relaxations and elastic bands of the clean wall in the defect's cell, in our DFT code, with starts or steps proposed by the learned potential PET-MAD (180 atoms): 3,442 s on 16 vCPUs (AMD EPYC).", "r²SCAN+rVV10 relaxations of the defect with the wall at one place, in our DFT code, with starts or steps proposed by the learned potential PET-MAD, 6 runs (180 atoms): 302 to 954 s each on 16 vCPUs (AMD EPYC, Intel Xeon).", "r²SCAN+rVV10 relaxations in our DFT code, where the defect's forms at the wall's places differed, from each other's: 11 s on 16 vCPUs (Intel Xeon).", "r²SCAN+rVV10 elastic bands of one step of the wall, in our DFT code, with starts or steps proposed by the learned potential PET-MAD, 3 runs (180 atoms): 614 to 1,418 s each on 16 vCPUs (AMD EPYC, Intel Xeon).", "r²SCAN+rVV10 single points in our DFT code, with a search for lower electronic states, 2 runs (180 atoms): 2,652 to 2,949 s each on 16 vCPUs (Intel Xeon, Intel Xeon 6975P-C).", "r²SCAN single points in our DFT code, with a search for lower electronic states, 2 runs (180 atoms): 2,576 to 3,311 s each on 16 vCPUs (Intel Xeon, Intel Xeon 6975P-C).", "PBEsol single points in our DFT code, with a search for lower electronic states, 2 runs (180 atoms): 827 to 1,127 s each on 16 vCPUs (Intel Xeon, Intel Xeon 6975P-C).", "LDA single points in our DFT code, with a search for lower electronic states, 2 runs (180 atoms): 327 to 1,037 s each on 16 vCPUs (AMD EPYC, Intel Xeon 6975P-C).", "HSE06 single points in our DFT code, with a search for lower electronic states, 2 runs (180 atoms): 205 to 343 s each on one H100."]}